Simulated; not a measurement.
{"molecule": "Si(O)MeF", "what": "The cross section and rate for the ionisation of fluoro(methyl)oxosilicon by electrons, with its polarisability, in the gas", "formula": "CH3FOSi", "ligands": {"Me": "methyl"}, "about": "Each species is calculated as one molecule in vacuum, in its lowest form found. Molecules are chosen to fill series, and some have never been made.", "series": ["The ions of SiOFX, in the gas", "The ions of Si(O)MeX, in the gas"], "method": {"structure": "The lowest form found of the neutral, a singlet, from starts that the learned potential OrbMol-v2 proposed. It was relaxed in ωB97X-D3(BJ), in PySCF.", "cross_section": "The binary-encounter-Bethe (BEB) model of Kim and Rudd (Phys. Rev. A 50, 3954), a formula with no fitted constant, on the binding and kinetic energies of Hartree–Fock orbitals from PySCF 2.15.1. Those are in def2-TZVP. The level with the largest share (99%) of the orbital that ωB97X-D3(BJ)'s ion lacks is moved to ωB97M-V's vertical ionisation energy, as is any that lies above that, and the others keep Hartree–Fock's energies, which are often too deep. The rates depend strongly on those levels, so they're rougher than the peak. It's the total over all the ions that a collision gives, but leaves out excitation followed by autoionisation. Orbitals of like energies are listed together. Atoms beyond Ne have that basis uncontracted, and SBKJC core potentials, after Huo and Kim (Chem. Phys. Lett. 319, 576). Ionisation from those cores is left out.", "on_G₀W₀'s_levels": "The same sum, on ωB97X-D3(BJ)'s orbitals in that basis, with their binding energies from PySCF's G₀W₀ (density-fitted, by analytic continuation), and with no level moved. Each estimates a band of the photoelectron spectrum, without spin–orbit coupling, though beyond about 20 eV a real band often breaks up into satellites. Levels that DFT puts deeper than 40 eV only keep DFT's energies, and are marked so. A level's make-up is Löwdin's, in the free atoms' orbitals.", "dipole_and_polarisability": "ωB97M-V without its VV10 term, in PySCF, with all electrons in x2c-TZVPPall and diffuse functions. The polarisability is the electronic part alone, from the dipole in small static fields."}, "checks_against_measurements": ["On 13 measured peak cross sections of main-group molecules (etchants, CO2 and halides of Si, Ga, Ge and Sn), BEB on Hartree–Fock's levels is off by a mean of 1.54 Å² (20.6%), and it misses the limits that were set beforehand (20% in values, 50% in their differences, and 85% of those with the right sign). Its mean signed error is -9.8%, and its largest is 3.71 Å². Its differences between related molecules are 38% off, and 10 of the 11 that are clearly not zero have the right sign. On those 13, BEB on G₀W₀'s levels is off by 22.7%, and misses the limits too. On 7 more (alcohols, oxides of nitrogen and C2H2), which are too few to judge, the two are off by 12.5% and 20.6%, or 16.1% and 19.5% with a rough value for SiMe4.", "The rates, and the cross sections away from the peak, aren't checked.", "On 240 measured photoelectron bands up to 20 eV, of 50 small closed-shell molecules with no metal (matched in order), G₀W₀ is off by a mean of 0.24 eV (1.6%) and at most 1.0 eV, which passes the limit of 3% that was set beforehand. On 58 measured first bands of closed shells, many with heavy atoms, G₀W₀ is off by a mean of 0.15 eV (1.3%) and at most 0.5 eV, which passes the limit of 3% that was set beforehand. Radicals' aren't checked.", "On 16 measured polarisabilities (of hydrides, halides, three metallocenes and OsO4), ωB97M-V is off by a mean of 0.31 Å³ (3.6%), which passes the limit of 6% that was set beforehand, as do its trends. It had no case like this one, so this counts as unchecked."], "vertical_ionisation_energy_eV": {"ωB97M-V": 10.96, "PBE0-D3(BJ)": 10.87, "r²SCAN-D4": 10.87, "B2GP-PLYP-D3(BJ)": 11.07, "CCSD(T)": 11.13}, "Hartree–Fock_orbitals_[binding_eV,kinetic_eV,electrons]": [[12.4, 52.3, 4, "moved to the ionisation energy"], [13.9, 50.1, 2], [15.9, 42.3, 2], [16.6, 27.7, 4], [19.1, 78.2, 4], [21.2, 72.4, 2], [27.2, 32.8, 2], [33.9, 71.9, 2], [44.2, 102.5, 2], [306.4, 435.8, 2], [558.0, 794.6, 2], [716.3, 1013.4, 2]], "BEB_cross_section_Å²": {"12 eV": 0.161, "15 eV": 0.689, "20 eV": 2.03, "30 eV": 4.52, "50 eV": 6.89, "70 eV": 7.63, "100 eV": 7.72, "200 eV": 6.48, "500 eV": 3.98, "1000 eV": 2.46}, "its_peak": {"eV": 88, "Å²": 7.76}, "BEB_rate_coefficient_for_Maxwellian_electrons_m³_per_s": {"kT = 2 eV": {"value": 1e-16, "with_the_methods'_highest_and_lowest_ionisation_energies": [9.6e-17, 1.1e-16]}, "kT = 3 eV": {"value": 9.9e-16, "with_the_methods'_highest_and_lowest_ionisation_energies": [9.4e-16, 1e-15]}, "kT = 5 eV": {"value": 7.5e-15, "with_the_methods'_highest_and_lowest_ionisation_energies": [7.2e-15, 7.6e-15]}, "kT = 10 eV": {"value": 4.5e-14, "with_the_methods'_highest_and_lowest_ionisation_energies": [4.4e-14, 4.5e-14]}}, "on_G₀W₀'s_levels": {"G₀W₀_levels_[binding_eV,kinetic_eV,electrons,make-up]": [[11.2, 56.8, 2, "85% O 2p"], [11.7, 51.3, 2, "80% O 2p"], [12.6, 56.8, 2, "66% O 2p"], [14.8, 47.4, 2, "37% C 2p, 23% F 2p"], [15.7, 34.5, 2, "52% C 2p, 31% H 1s"], [15.8, 30.2, 2, "53% C 2p, 28% H 1s"], [17.0, 70.6, 4, "78% F 2p"], [19.1, 69.9, 2, "73% F 2p"], [24.2, 33.8, 2, "51% C 2s, 34% H 1s"], [28.8, 72.4, 2, "75% O 2s"], [38.2, 102.7, 2, "86% F 2s"], [280.4, 435.4, 2, "99% C 1s", "DFT's"], [521.6, 793.9, 2, "100% O 1s", "DFT's"], [674.5, 1012.9, 2, "100% F 1s", "DFT's"]], "BEB_cross_section_Å²": {"12 eV": 0.075, "15 eV": 0.636, "20 eV": 2.22, "30 eV": 4.9, "50 eV": 7.43, "70 eV": 8.21, "100 eV": 8.28, "200 eV": 6.94, "500 eV": 4.26, "1000 eV": 2.63}, "its_peak": {"eV": 87, "Å²": 8.34}, "BEB_rate_coefficient_for_Maxwellian_electrons_m³_per_s": {"kT = 2 eV": 9.3e-17, "kT = 3 eV": 9.8e-16, "kT = 5 eV": 7.8e-15, "kT = 10 eV": 4.8e-14}, "agreement": "Its first level, at 11.23 eV, is 2% above ωB97M-V's vertical ionisation energy. Its peak is 7% above that on Hartree–Fock's levels, and its rate at kT = 3 eV is 2% below theirs."}, "in_ωB97M-V": {"dipole_moment_D": 4.44, "mean_polarisability_Å³": 5.88}, "atoms_in_ωB97X-D3(BJ)_Å": "Si 0.000 0.000 0.000; O -0.185 -0.335 -1.459; C 1.360 -0.492 1.140; H 1.862 0.399 1.524; H 0.949 -1.033 1.996; H 2.079 -1.121 0.616; F -1.010 0.889 0.844", "run_times": ["ωB97X-D3(BJ) relaxations of a neutral species, with its vibrations, and its single points in four functionals and with spin–orbit coupling, and its ions at that structure, its Hartree–Fock orbitals and its dipole in small fields, in PySCF (7 atoms): 237 s on 4 vCPUs (Intel Xeon).", "ωB97X-D3(BJ) single points of a neutral and its cation, with the neutral's Hartree–Fock orbitals and G0W0 levels, in PySCF (7 atoms): 16 s on 4 vCPUs (AMD EPYC)."]}